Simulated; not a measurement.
{"material": "amorphous Sb₃₀Te₃₈Se₃₂", "nominal_atomic_percent": {"Sb": 30.0, "Se": 32.0, "Te": 38.0}, "how_its_cells_were_made": "A learned potential (a NEP) cooled 6 melts of about 100 atoms (starting temperature 1200 K) at 0.7 K/ps, under 0.3 GPa, and another, PET-MAD, annealed them. VASP, in r²SCAN+rVV10 without spin, then relaxed each glass's atoms and volume at 0 K. The melts were cooled under a load, which was chosen to bring six trial glasses near their measured densities. So fast a quench leaves more disorder than a real glass has, and the composition may really crystallise or unmix.", "remarks": ["Some of these results are doubtful; see the notes after them."], "cell": "Number 4 of 5. One cell's values scatter about the glass's.", "atoms_in_the_cell": {"Sb": 30, "Se": 32, "Te": 38}, "structure": {"method": "A learned potential's quench, last relaxed in r²SCAN+rVV10 by our DFT code.", "cubic_cell_side_angstrom": 14.945, "positions_angstrom": {"Sb": [[0.71, 11.58, 11.02], [6.72, 4.01, 3.36], [6.17, 13.73, 0.95], [4.37, 13.4, 5.65], [13.03, 4.87, 5.24], [13.39, 12.52, 4.74], [3.14, 10.8, 14.54], [9.09, 3.09, 8.9], [7.12, 0.38, 12.35], [9.66, 13.43, 3.01], [0.06, 8.13, 0.94], [7.39, 1.15, 5.86], [8.92, 6.27, 0.06], [3.77, 0.01, 9.27], [11.93, 8.1, 9.24], [14.94, 6.73, 11.28], [0.28, 1.82, 3.81], [11.39, 1.2, 5.83], [3.86, 2.13, 1.57], [14.17, 8.78, 5.5], [12.87, 4.9, 13.89], [4.96, 3.73, 7.6], [12.65, 10.24, 12.99], [3.92, 9.76, 10.37], [13.1, 13.06, 1.19], [1.85, 5.34, 3.5], [10.75, 8.98, 2.64], [9.99, 2.48, 14.15], [8.48, 6.77, 7.63], [9.83, 13.06, 10.5]], "Se": [[0.92, 3.42, 1.87], [13.88, 10.33, 3.4], [12.43, 13.3, 13.61], [3.22, 0.23, 3.44], [12.57, 2.28, 14.23], [10.08, 4.85, 12.99], [12.98, 11.06, 10.59], [12.47, 7.67, 12.0], [3.82, 1.37, 7.05], [9.23, 0.67, 7.74], [10.01, 6.17, 9.61], [0.51, 10.25, 13.29], [13.76, 4.41, 11.51], [9.52, 1.33, 11.79], [3.85, 11.48, 4.01], [1.48, 9.52, 9.53], [7.28, 13.45, 10.55], [12.66, 2.74, 3.71], [8.36, 4.29, 6.71], [4.19, 3.41, 4.01], [6.55, 2.16, 1.51], [14.42, 6.74, 3.11], [2.56, 4.35, 8.6], [8.24, 8.42, 3.15], [9.34, 1.63, 4.2], [8.26, 14.17, 14.4], [6.89, 13.74, 4.97], [11.03, 7.84, 0.3], [0.96, 3.95, 5.5], [9.45, 8.83, 11.33], [11.6, 14.93, 2.15], [10.79, 12.37, 5.11]], "Te": [[3.78, 12.23, 11.69], [10.23, 11.4, 1.13], [6.42, 8.17, 12.75], [6.04, 10.92, 0.24], [1.8, 13.23, 8.09], [3.58, 8.38, 12.97], [6.36, 2.74, 9.88], [0.14, 0.37, 7.31], [11.4, 8.26, 6.12], [5.18, 7.46, 5.84], [12.8, 14.42, 8.62], [6.66, 5.67, 11.51], [2.85, 5.3, 10.89], [6.45, 3.93, 13.82], [7.87, 9.57, 9.46], [2.57, 7.89, 5.97], [1.65, 1.36, 10.64], [6.33, 10.34, 3.06], [5.75, 6.67, 8.68], [9.68, 11.29, 8.31], [0.26, 0.09, 1.11], [9.65, 4.34, 1.99], [3.22, 2.81, 12.32], [9.63, 11.07, 12.58], [0.79, 5.91, 14.31], [12.88, 1.0, 10.89], [13.96, 11.17, 7.12], [14.52, 14.48, 12.52], [6.71, 9.92, 6.19], [4.17, 14.83, 14.32], [2.03, 13.09, 2.48], [2.61, 8.95, 1.79], [4.32, 5.14, 0.16], [5.9, 6.42, 2.03], [5.11, 11.47, 7.76], [10.56, 6.1, 4.18], [12.21, 3.36, 7.52], [14.16, 6.62, 8.44]]}}, "density": {"method": "The volume that VASP's r²SCAN+rVV10 gave after the learned potential's quench.", "known_error": "It was about 4% under the measured density in 32 chalcogenide glasses and films.", "g_per_cm3": 5.49}, "thermal_conductivity": {"method": "Calculated by the harmonic theory of Allen and Feldman, in r²SCAN+rVV10 without spin, by our plane-wave PAW DFT code. That relaxed the cell's atoms again at its volume, to 0.003 eV/Å, and found its force constants by perturbation theory, at 300 eV and Γ. They were interpolated to 4×4×4 wavevectors, with the long-ranged forces of the Born charges. A mode's diffusivity sums its couplings to the others by the heat flux, and we gave that sum's delta function a Gaussian's standard deviation of 0.29 meV, which is four spacings of the lower half of the modes. The modes have Bose–Einstein statistics, and the structure is frozen at every temperature. Anharmonicity, the long free paths of sound waves, any electrons' heat and a film's interfaces are left out.", "known_error": "It usually reads low, and it failed its check on changes. For about 35 chalcogenide glasses and films at room temperature, it gave a median of about 0.75 of the measured value, and 0.6 to 1.15 for eight in ten. Most bulk selenides read about 0.7, as did Ge₂Sb₂Te₅, the best-measured film, while one laboratory's films and two Te-rich glasses mostly read high. It followed the changes among bulk Ge–Ga–Se glasses, but among like tellurides it did worse than assuming none. Other temperatures are unchecked, and many such glasses soften or crystallise below 600 K.", "cautions": ["Some of these results are doubtful; see the notes after them."], "at_300_k_w_per_m_k": 0.163, "along_x_y_and_z_at_300_k_w_per_m_k": [0.174, 0.156, 0.159], "by_temperature_w_per_m_k": {"100 K": 0.151, "150 K": 0.158, "200 K": 0.161, "250 K": 0.162, "300 K": 0.163, "400 K": 0.163, "500 K": 0.164, "600 K": 0.164}, "notes_on_the_results": {"cautions": ["In this cell, some interpolated modes away from Γ are imaginary, and are left out."]}}, "dielectric_response": {"method": "Perturbation theory in r²SCAN+rVV10 by our DFT code, on one shifted k-point, with the ions' part from the harmonic modes at Γ. One soft mode can dominate that part in a cell.", "known_error": "These weren't checked against measurements, and defect levels in a quenched cell's gap can inflate them. In 99 chalcogenide cells the electronic constant was a median 6% above that of a method in VASP, and the static one 9%. In this cell, the program warned that the k-points may be too few for this response.", "electronic_dielectric_constant": 14.4, "static_dielectric_constant": 44.9, "mean_born_charges_e": {"Sb": 3.38, "Se": -2.26, "Te": -0.77}}, "notes_on_the_results": {"remarks": ["1 of the 6 melts ended with crystallites or stacked layers, and is left out."]}, "run_times": ["r²SCAN+rVV10 relaxation, perturbation theory with a field and Allen–Feldman sums in our DFT code (100 atoms): 3,284 s on 16 vCPUs (AMD EPYC)."]}